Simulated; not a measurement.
{"formula": "Cs3WF8", "space_group": "I-42m", "property": "orbital make-up of the electronic states", "method": {"name": "r²SCAN+U (U = 3 eV on W), with Löwdin's projections of the states", "program": "our DFT code", "known_error": "In our tests on eleven compounds of Cr to Ni, VASP's U, which acts on other orbitals than our DFT code's, gave the d states 1 to 9 points more of the valence edge, in one made the lowest empty state another band's, and moved the d states' centre up by up to 0.4 eV and the anion's p down by up to 0.6 in the five where those were compared, while another choice of orbitals often changes a share by 10 to 60% of itself."}, "notes": ["Our DFT code projects the states on free atoms' orbitals, made orthogonal by Löwdin's method, and our own script averages over energy, so counts and shares are approximate.", "A shell's centre is the mean energy of the middle 80% of its filled states, over all its element's atoms, and its marks are the means around their 10% and 90% points. Its count includes its share of the bonds, so a formally empty shell has one too.", "What a shell has below the lowest energy that is counted, as in the 2s bands of N, O and F, is left out, so its count can be short.", "Energies are from the valence-band top, and states are counted down to −12 eV, or −17 for Cs 5p. A shell may have gaps between its marks, so its centre is a mean and needn't be a level. Weight in a distant band can pull a mark far out, and the centre too.", "The U lowers the filled states of the shell that it acts on and raises the empty ones, so these figures depend on its size.", "The shares of the highest filled and the lowest empty state are means over any states that are degenerate with them. Those within 0.3 eV can differ, since a flatter band nearby can outweigh that state.", "The rest of the states lies in shells that aren't named, such as most elements' outer s, or in no orbital, as between the atoms. Most metals' empty p shells aren't projected on, so their neighbours' counts and shares take in part of that weight.", "The empty d shell of Cs isn't projected on, so the other atoms' shares take in part of that weight.", "These states are calculated without spin–orbit coupling, which would split Cs 5p and W 5d.", "The remaining notes are on the crystal's structure and ground state.", "The gap in r²SCAN+U may be too narrow, but a U on Mo or W can also open a gap in a crystal that is really a metal.", "The magnetic orders were compared without spin–orbit coupling, which is strong on W, and can change which is lowest.", "r²SCAN+U can choose the wrong magnetic order, or give one to a crystal that really has none.", "A U can give moments to a compound with one d electron that really has none, as it does the metal SrVO₃, and VO₂, whose ions really pair."], "caution": "The crystal's structure or ground state is in some doubt; see the notes after the results.", "structure": {"cell": {"a": 7.121, "c": 9.104}, "sites": [["Cs", "2a", 0, 0, 0], ["Cs", "4d", 0, 0.5, 0.25], ["W", "2b", 0, 0, 0.5], ["F", "8i", 0.1161, 0.1161, 0.3225], ["F", "8i", 0.1923, 0.1923, 0.5659]], "relaxed_in": "r²SCAN+U (U = 3 eV on W)", "starting_structure": "a calculated one from the Alexandria database"}, "values": {"filled_shells": {"Cs 5p": {"electrons_per_atom": 6.0, "centre_eV": -7.4, "lower_mark_eV": -8.0, "upper_mark_eV": -5.9}, "W 5d": {"electrons_per_atom": 2.9, "centre_eV": -5.14, "lower_mark_eV": -6.8, "upper_mark_eV": 0.0}, "F 2p": {"electrons_per_atom": 5.6, "centre_eV": -4.14, "lower_mark_eV": -6.3, "upper_mark_eV": -2.7}}, "shares_within_0.3_eV_of_the_valence_band_top_percent": {"W 5d": 58, "F 2p": 38, "the rest": 4}, "shares_within_0.3_eV_of_the_conduction_band_bottom_percent": {"W 5d": 72, "F 2p": 20, "the rest": 8}, "shares_of_the_highest_filled_state_percent": {"W 5d": 58, "F 2p": 39, "the rest": 3}, "shares_of_the_lowest_empty_state_percent": {"W 5d": 66, "F 2p": 22, "the rest": 12}, "other_spins_edge_below_the_valence_band_top_eV": 2.39, "other_spins_edge_above_the_conduction_band_bottom_eV": 0.2, "top_and_bottom_have_opposite_spins": false}, "ground_state": {"method": "r²SCAN+U", "program": "our DFT code", "energy_above_hull_meV_per_atom": 0, "magnetic_order": "ferromagnetic", "kind_of_order_is_decided_in_this_method": false}, "notes_on_the_results": {"notes": ["The highest energy at which Cs 5p holds most of the states is −7.01 eV, and the next band begins 0.35 eV above that.", "The remaining notes are on the crystal's structure and ground state.", "The magnetic order is undecided, since the lowest states are too close to rank with confidence.", "The gap depends on the order: in r²SCAN+U and on the same k-points, another state, with opposed spins and no net moment, has a gap that is 0.11 eV wider.", "The electrons with a U may settle in several states, and this is the lowest that a search found in this cell."]}, "run_times": {"this_property": ["Our DFT code, r²SCAN+U single point with density of states (12 atoms, 5×5×5 k-mesh, 11×11×11 k-mesh for the density of states, spin-polarised): 30 s on 16 vCPUs (AMD EPYC)."]}}